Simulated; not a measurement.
{"material": "amorphous Hf₀.₇Al₀.₃O₁.₃₅N₀.₃₄ on InP", "family": "amorphous insulators on silicon, germanium and other cubic channels", "design": {"channel": "InP", "host": "Hf", "guest": "Al", "share": 0.3, "nitrogen": 0.2}, "what": "band alignment of amorphous Hf₀.₇Al₀.₃O₁.₃₅N₀.₃₄ and InP(001), as the mean of 10 stacks", "method": "A stack is periodic, with two abrupt interfaces on InP(001), and has no native oxide, interlayer, hydrogen or fixed charge. Both of the channel's faces end in In. The insulator has just enough extra anions to take the electrons of the faces' cut bonds. The insulator was melted and quenched between the faces by the learned potential PET-MAD, with every mass set to 25 u, under restraints that keep the channel whole, its back bonds free of anions, the anions apart and the film unpolarised. Then r²SCAN relaxed it for up to about eight steps at one k-point, with the channel's inner planes held, and lined up the two sides by the potentials at their atoms. The insulator's edges are medians over 6 cells of the glass alone, which PET-MAD quenched and r²SCAN relaxed. They are from PBE0 with 1/ε∞ of exact exchange, in one snapshot of PET-MAD's zero-point and 300 K vibrations. The channel's edges are HSE06's at r²SCAN's lattice, with the valence edge raised as spin–orbit coupling raises r²SCAN's. The code is our DFT code, but for the channel's lattice and spin–orbit shift and the glass's ε∞, which are VASP's. The optical permittivity is from r²SCAN in VASP.", "check_against_measurements": {"summary": "This method failed its check, against internal photoemission from one group on 12 channels and photoemission from seven groups on silicon. Between channels, a change in the insulator's conduction edge over the channel's valence edge was 0.68 eV off (root mean square), where 0.5 was allowed and predicting no change gives 0.70. A change of insulator was 0.69 eV off for electrons, against 0.64, and 0.87 for holes, against 0.92. Without silica, both were about twice as far off as predicting no change. Against internal photoemission, the conduction edges of insulators other than silica lay 0.5 eV too low on silicon, on average, and 0.5 eV too high on germanium. Barriers for holes were 0.7 eV too high on average, and Al₂O₃'s and HfO₂'s on silicon 0.9 to 2.3 eV too high. Nine of the alloy channels weren't compared, SiGe among them. The channel's gap, which the barrier for electrons subtracts, is unchecked, as are the density, the permittivity and the bonds.", "properties": {}}, "caveats": ["The potential feels no long-range field, and it sets where the ions near the interface end up, and so the interface's dipole. Melting eight pairs again in r²SCAN moved their mean barriers by up to 0.7 eV, and the standard errors leave that out.", "A stack has a gap if r²SCAN gives it over 0.3 eV at its one k-point. The others are averaged in, and the mean is unsound if they are the majority.", "By our own rule, a cell is partly crystallised if its cations' strongest Bragg peak is over half a perfect crystal's. Glassy ones have 0.15 to 0.4 of it, and some lie between.", "The hybrid's gaps of these glasses can miss those of real films by about 2 eV either way. Silica's is 9.9 eV against a measured 8.9 (Afanas'ev and Stesmans, 2000)."], "percent_of_stacks_with_a_gap": 90.0, "channel_gap_ev": 1.329, "values": {"electron_barrier_ev": 2.353, "hole_barrier_ev": 1.218, "insulator_gap_ev": 4.899, "density_g_cm3": 7.747, "optical_permittivity": 4.285}, "standard_errors_of_sampling": {"electron_barrier_ev": 0.133, "hole_barrier_ev": 0.145, "insulator_gap_ev": 0.124, "density_g_cm3": 0.09, "optical_permittivity": 0.051}, "standard_deviation_between_stacks_ev": 0.375, "with_the_glass_edges_from": {"r2scan": {"electron_barrier_ev": 1.841, "hole_barrier_ev": 0.434}, "hse06": {"electron_barrier_ev": 2.127, "hole_barrier_ev": 0.989}, "dielectric_dependent_pbe0_at_rest": {"electron_barrier_ev": 2.434, "hole_barrier_ev": 1.282}}, "partly_crystallised_but_counted_with_the_rest": {"stacks": "0 of 10", "cells_of_the_glass": "0 of 6"}, "definitions": "The barrier for holes is the channel's valence edge less the insulator's, and that for electrons is the insulator's conduction edge less the channel's. By our own rule, the glass's valence edge passes over one filled level for every 20 anions, which in oxides usually puts it 0.2 to 0.7 eV under the highest, and with nitrogen can put it further. Its conduction edge passes over up to as many empty levels that are spread over fewer than ten atoms.", "run_times": ["r²SCAN and HSE06 on the channel's crystal in our DFT code (8 atoms): 28 s on 16 vCPUs (AMD EPYC).", "melt, quench and vibrations of the glass with PET-MAD, 6 runs (107 atoms): 1,385 to 3,462 s each on 4 vCPUs (AMD EPYC, Intel Xeon).", "r²SCAN relaxation of the glass in our DFT code, 6 runs (107 atoms): 176 to 462 s each on 16 vCPUs (AMD EPYC, Intel Xeon).", "levels of the glass in our DFT code, once with HSE06 and twice with dielectric-dependent PBE0, 6 runs (107 atoms): 370 to 725 s each on 16 vCPUs (AMD EPYC, Intel Xeon).", "melt and quench of the insulator on the channel with PET-MAD, 10 runs (249 atoms): 1,075 to 2,695 s each on 16 vCPUs (AMD EPYC, Intel Xeon).", "r²SCAN relaxation of the stack in our DFT code, 10 runs (249 atoms): 349 to 928 s each on 16 vCPUs (AMD EPYC, Intel Xeon)."]}